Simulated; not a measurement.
{"formula": "CsMnZrSe3", "space_group": "Cmcm", "property": "Bader charges", "method": {"name": "r²SCAN+rVV10, with Bader's analysis of the density", "program": "our DFT code", "known_error": "In our tests on over 100 crystals, our DFT code's and VASP's mean charges of an element differed by 0.01 e in the median, and by about 0.3 e at most, in perchlorates, where our DFT code's match a calculation with all the electrons."}, "notes": ["A Bader charge is not an oxidation state: in a salt it's usually smaller, and in an alloy it also counts how the atoms share the space.", "Our own script averages the atoms' charges, and gives any maximum of the density on a bond between two like atoms of a non-metal or metalloid to those atoms.", "Electrons between the atoms, as in an electride, count as an atom's unless the density has a maximum there.", "The remaining notes are on the crystal's structure and ground state.", "Without a U, r²SCAN+rVV10 can turn an insulating sulfide or selenide with moments into a metal, as r²SCAN did GaV₄S₈ in our tests, though most such metals had no gap in HSE06 either.", "r²SCAN+rVV10 can give a metal moments that are too large, or that the real one lacks, and can choose the wrong order."], "caution": "The crystal's structure or ground state is in some doubt; see the notes after the results.", "values": {"mean_charges_e": {"Cs": 0.8, "Mn": 0.93, "Zr": 1.86, "Se": -1.2}, "mean_basin_volumes_Å3": {"Cs": 35.9, "Mn": 13.6, "Zr": 14.5, "Se": 33.6}}, "structure": {"cell": {"a": 3.969, "b": 15.981, "c": 10.381}, "sites": [["Cs", "4c", 0, 0.2577, 0.25], ["Mn", "4c", 0, 0.538, 0.25], ["Zr", "4a", 0, 0, 0], ["Se", "4c", 0, 0.9431, 0.25], ["Se", "8f", 0, 0.3834, 0.5467]], "relaxed_in": "r²SCAN+rVV10", "starting_structure": "a calculated one from the Open Quantum Materials Database"}, "ground_state": {"method": "r²SCAN+rVV10", "program": "our DFT code", "energy_above_hull_meV_per_atom": 20, "magnetic_order": "ferrimagnetic", "kind_of_order_is_decided_in_this_method": false}, "notes_on_the_results": {"notes": ["The remaining notes are on the crystal's structure and ground state.", "The magnetic order is undecided, since the lowest states are too close to rank with confidence."]}, "run_times": {"this_property": ["Our DFT code, r²SCAN+rVV10 single point with Bader charges (12 atoms, 320 k-points, spin-polarised): 2.0 min on 16 vCPUs (Intel Xeon)."]}}